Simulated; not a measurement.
{"formula": "ScZrCoPt", "space_group": "F-43m", "property": "altermagnetism and spin splitting", "method": {"name": "r²SCAN", "program": "dft", "known_error": "Its classing of a given order agreed with a second analysis for all 137 antiferromagnets in our tests, so it is as sure as the calculated order and structure."}, "notes": ["The values leave out spin–orbit coupling.", "The remaining notes are on the crystal's structure and ground state.", "r²SCAN puts the magnetic metals Cr, Fe and Co too low in energy beside many of their compounds, so one that has been made can seem unstable, most of all where that element is among its competing phases.", "A non-collinear magnetic order, of which none was calculated, may be lower.", "r²SCAN can give a metal moments that are too large, or that the real one lacks, and can choose the wrong order."], "caution": "The crystal's structure or ground state is in some doubt; see the notes after the results.", "values": {"is_altermagnet": false, "largest_spin_moment_within_a_sphere_μB": 1.68}, "structure": {"cell": {"a": 6.525}, "sites": [["Sc", "4a", 0, 0, 0], ["Zr", "4b", 0.5, 0.5, 0.5], ["Co", "4c", 0.25, 0.25, 0.25], ["Pt", "4d", 0.75, 0.75, 0.75]], "relaxed_in": "r²SCAN", "starting_structure": "a calculated one from the Alexandria database"}, "ground_state": {"method": "r²SCAN", "program": "dft", "energy_above_hull_meV_per_atom": 70, "magnetic_order": "antiferromagnetic"}, "notes_on_the_results": {"notes": ["In the calculated order, spins are opposed in 2/3 of the Co–Co pairs at 4.61 Å and in 1/3 at 6.52 Å. The real crystal's pattern can be another.", "It isn't an altermagnet, since a translation takes one spin's atoms to the other's, which makes the two spins' bands the same at every k-point. None of the orders that were searched is one.", "The remaining notes are on the crystal's structure and ground state.", "In its magnetic order, a distortion strains the crystal by up to 1.7%, which is averaged out in the structure that is given."]}}